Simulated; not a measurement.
{"property": "hyperfine couplings of a paramagnetic defect, as ESR and ENDOR would see them", "host": "β-Ga₂O₃", "formula": "Ga2O3", "defect": "K on a site of Ga", "symbol": "K_Ga", "charge": 2, "spin_S": "2", "lies_on": "site 1 of Ga's 2 kinds (4 O at a mean 1.84 Å in the crystal)", "method": "Every coupling is calculated by DFT, and not measured, in the plane-wave PAW program VASP 6.6.1 (a patched build), with the tensors as in Szász, Hornos, Marsman and Gali (Phys. Rev. B 88, 075202). Each is under its method's name: the screened hybrid HSE06; DD-PBE0, an unscreened hybrid with a share of 1/ε∞ = 0.265 of exact exchange (with ε∞ from r²SCAN in our DFT code); the meta-GGA r²SCAN; or the GGA PBEsol. With less exact exchange a trapped carrier tends to spread further. The cell has 170 sites, on r²SCAN's lattice from our DFT code, with the Γ point alone, a cutoff of 405 eV and the PAW files Ga_d_GW, K_sv and O. The starting structure and the spin came from an earlier search over sites, shapes and spins, in r²SCAN and HSE06 in our DFT code. HSE06 relaxed it at that spin, aiming at forces under 0.05 eV/Å. Each method was then made self-consistent at that one structure and spin, from HSE06's orbitals. The contact term includes VASP's perturbative term for the core's polarisation at O, which VASP finds with a GGA's potential in every method. It leaves out the frozen core's polarisation at Ga and K. No zero-field splitting is given, since this method can't give one for spins on heavier atoms or on separate anions. The calculation is scalar-relativistic, with no spin–orbit coupling, and so has no g shift and no orbital term. It has no vibrations either. Nuclear spins, moments and abundances are from EasySpin's table, after Stone (IAEA INDC(NDS)-0658 and 0650).", "lab_check": "For nuclei other than transition-metal guests' own, the method passed its check against 73 measured couplings of 45 centres: HSE06's median error in a coupling's size was 7%, with 65 within 30%. DD-PBE0's was 7%, r²SCAN's 10% and PBEsol's 19%. HSE06's median error in 16 measured quadrupole couplings' sizes was 8%, and 58 of 71 centres had the point group of their source's model. Signs weren't checked, and many of the measured values were read from abstracts or from others' tables. Another 8 measured centres have no finished calculation.", "known_error": "In tests in HSE06 on a few centres, the largest coupling of the atom with the most spin changed by up to 7% in a cell twice as large (5 centres, in SiC, AlN, Si₃N₄ and HfO₂), by up to 3% with a higher cutoff and finer grids (9 centres), and by under 1% when relaxed further (10). In the first two of those tests, weaker couplings changed by up to 11% and 6%. All of those were at the Γ point. For five more centres in smaller cells of InGaZnO₄, In₂O₃ and ZnO, three of them at a mean-value point, the higher cutoff and finer grids changed none by over 4%. In narrower gaps the spin reaches further, and the errors are larger: for Se⁺ in Si, in PBEsol, 512 sites on a mesh changed the nearest Si's coupling by about 20%, and a weaker one by over a factor of two. Each PAW file was tested on a few small radicals or free ions, against all-electron X2C in PySCF in the same functional, with the coupling's operator by our own code. Each isotope below has VASP's error in a for the worst test with s-like spin, and for the worst with pure p or d spin, whose a comes from polarisation alone, where there was such a test. Those errors are percentages of the all-electron HSE06 value, and a positive one lies on the side away from zero. With p or d spin, much of r²SCAN's and PBEsol's difference from HSE06 in a is this error in the core's treatment, so b and the atoms' spins compare the functionals more fairly. The field gradients weren't tested in that way. Quadrupole couplings of B, Zn, Ga, Ge and In may be somewhat off. Searching 47 defects again, with three times the random moves, found a state that was over 0.1 eV lower at 5 of their 154 stable charges (3%), all in oxides.", "definitions": "Couplings are for H = S·A·I, with the state's whole spin S, and include the sign of the isotope's magnetic moment. The isotropic part a is the contact term. The axial part b is half of the dipolar principal value of largest size, so an axial tensor has a + 2b along its axis and a − b across it. At g = 2, 28.0 MHz splits a line by 1 mT. Vzz is the electric field gradient's principal value of largest size, and η is |Vxx − Vyy|/|Vzz|. In the methods other than HSE06, b and Vzz are from the principal values whose axes lie nearest to HSE06's. An atom's spin is the net spin, in electrons, of all the space that is nearer to it than to any other atom, so a vacancy's is shared among its neighbours. The parts by angular momentum are those within its PAW sphere, which misses much of a diffuse orbital and can take in some of a neighbour's. Places are in Å from the defect's middle. They and the axes are in the Cartesian frame of the primitive cell below. A small v is a vacancy.", "notes": ["The search met a lower state, at this charge or another, in which the host had rearranged further or another defect had formed. That state wasn't taken as a start.", "Another state, with Sz = 1, was relaxed too, and in HSE06 lies 0.00 eV above this one, which is too close to tell which is the ground state. That one has opposed spins, and so is a mixture of spin states, whose own energies usually lie further apart."], "structure_in_HSE06": {"in_words": "One K lies on a 4-fold site of Ga, with 5 O at 2.23 to 3.12 Å.", "atoms_as_element_x_y_z_spin": ["K 0.00 0.00 0.00 0.08", "O -0.76 -0.24 -2.08 0.86", "O -1.55 -0.25 1.62 0.78", "O 1.38 1.81 0.25 0.63", "O 1.14 -1.99 0.54 0.81", "O 3.24 2.83 -0.48 0.36"]}, "spin_on_all_atoms_by_element": {"HSE06": {"Ga": -0.08, "K": 0.08, "O": 4.0}, "DD-PBE0": {"Ga": -0.08, "K": 0.08, "O": 4.0}, "r²SCAN": {"Ga": -0.08, "K": 0.08, "O": 4.0}, "PBEsol": {"Ga": -0.05, "K": 0.08, "O": 3.97}}, "isotopes": {"³⁹K": {"I": "3/2", "γ/2π_MHz/T": 1.989, "Q_barn": 0.0585, "natural_abundance_percent": 93.2581, "tests_on_radicals": {"with s-like spin": {"all_electron_a_in_HSE06_MHz": 217, "VASP's_error_percent": {"HSE06": -9, "r²SCAN": -9, "PBEsol": -7}}}}, "¹⁷O": {"I": "5/2", "γ/2π_MHz/T": -5.774, "Q_barn": -0.0256, "natural_abundance_percent": 0.038, "tests_on_radicals": {"with s-like spin": {"all_electron_a_in_HSE06_MHz": -275, "VASP's_error_percent": {"HSE06": 3, "r²SCAN": 15, "PBEsol": 6}}, "with pure p spin": {"all_electron_a_in_HSE06_MHz": -58.8, "VASP's_error_percent": {"HSE06": 5, "r²SCAN": 69, "PBEsol": 19}}, "VASP's_error_in_b_in_HSE06_percent": 2}}, "⁶⁹Ga": {"I": "3/2", "γ/2π_MHz/T": 10.248, "Q_barn": 0.171, "natural_abundance_percent": 60.108, "tests_on_radicals": {"with s-like spin": {"all_electron_a_in_HSE06_MHz": 1783, "VASP's_error_percent": {"HSE06": -1, "r²SCAN": -3, "PBEsol": 0}}, "with pure p spin": {"all_electron_a_in_HSE06_MHz": -310, "VASP's_error_percent": {"HSE06": 22, "r²SCAN": 31, "PBEsol": 5}}, "VASP's_error_in_b_in_HSE06_percent": -2}}}, "about_the_shells": "No symmetry was imposed on the runs. The approximate point group has those of the crystal's operations that keep the nearby atoms within 0.07 Å (0.2 Å in a flexible network, if its bonds match), and the main spins and their couplings within 15%, in HSE06 or on a mesh if one was run. Spins and tensors are averaged over it, since the supercell and its k-point often have less symmetry than the defect. Where they split like nuclei by more than that, the group found is too low. A shell is the nuclei of one element that lie about as far from the defect's middle and whose principal values match within about 5% of the largest, by symmetry or by chance. Its values are their mean, and its place, neighbours and axis are those of one of them. Only the defect's own atoms, those with the most spin and the most strongly coupled are given, and none that lies nearly as close to the defect's image in the next cell. The values are for one frozen structure, whose spin can be gathered on fewer atoms than ESR finds. A real centre that hops or tunnels between like distortions shows their average, and one on another of the host's sites may differ.", "approximate_point_group": "C1", "shells": [{"nucleus": "³⁹K", "count": 1, "role": "the defect's own", "place_Å": "0.00 0.00 0.00", "from_the_nearest_atom_with_the_most_spin_Å": 2.23, "neighbours": "5 O at 2.23 to 3.12 Å", "spin_on_each_atom": {"HSE06": 0.078, "DD-PBE0": 0.078, "r²SCAN": 0.076, "PBEsol": 0.076}, "spin_in_its_sphere_in_HSE06": {"s": 0.006, "p": 0.04, "d": 0.014}, "isotropic_a_MHz": {"HSE06": 12.4, "DD-PBE0": 12.6, "r²SCAN": 12.0, "PBEsol": 6.18}, "axial_b_MHz": {"HSE06": -1.32, "DD-PBE0": -1.32, "r²SCAN": -1.32, "PBEsol": -1.39}, "principal_values_in_HSE06_MHz": [14.9, 12.6, 9.75], "quadrupole_coupling_eQVzz/h_MHz": {"HSE06": 3.88, "DD-PBE0": 3.91, "r²SCAN": 3.24, "PBEsol": 2.58}, "η_in_HSE06": 0.29}, {"nucleus": "¹⁷O", "count": 1, "role": "the one with the most spin in HSE06", "place_Å": "-0.76 -0.24 -2.08", "neighbours": "2 Ga at 1.97 to 1.99 Å and 1 K at 2.23 Å", "spin_on_each_atom": {"HSE06": 0.857, "DD-PBE0": 0.862, "r²SCAN": 0.812, "PBEsol": 0.698}, "spin_in_its_sphere_in_HSE06": {"s": 0.012, "p": 0.705}, "isotropic_a_MHz": {"HSE06": -12.4, "DD-PBE0": -12.7, "r²SCAN": -25.1, "PBEsol": -7.35}, "core's_part_of_a_in_HSE06_MHz": 28.1, "axial_b_MHz": {"HSE06": -32.7, "DD-PBE0": -33.0, "r²SCAN": -31.3, "PBEsol": -25.3}, "principal_values_in_HSE06_MHz": [-77.9, 20.5, 20.1], "axis_of_b_in_HSE06": "0.45 0.00 0.89", "quadrupole_coupling_eQVzz/h_MHz": {"HSE06": -13.7, "DD-PBE0": -13.8, "r²SCAN": -12.5, "PBEsol": -9.12}, "η_in_HSE06": 0.31}, {"nucleus": "¹⁷O", "count": 1, "place_Å": "1.14 -1.99 0.54", "from_the_nearest_atom_with_the_most_spin_Å": 3.69, "neighbours": "2 Ga at 1.87 to 1.96 Å and 1 K at 2.36 Å", "spin_on_each_atom": {"HSE06": 0.814, "DD-PBE0": 0.824, "r²SCAN": 0.737, "PBEsol": 0.627}, "spin_in_its_sphere_in_HSE06": {"s": 0.013, "p": 0.661}, "isotropic_a_MHz": {"HSE06": -15.0, "DD-PBE0": -15.3, "r²SCAN": -25.4, "PBEsol": -8.47}, "core's_part_of_a_in_HSE06_MHz": 26.2, "axial_b_MHz": {"HSE06": -30.9, "DD-PBE0": -31.3, "r²SCAN": -28.3, "PBEsol": -23.4}, "principal_values_in_HSE06_MHz": [-76.8, 16.2, 15.7], "axis_of_b_in_HSE06": "-0.28 0.03 0.96", "quadrupole_coupling_eQVzz/h_MHz": {"HSE06": -13.0, "DD-PBE0": -13.2, "r²SCAN": -11.4, "PBEsol": -8.66}, "η_in_HSE06": 0.72}, {"nucleus": "¹⁷O", "count": 1, "place_Å": "-1.55 -0.25 1.62", "from_the_nearest_atom_with_the_most_spin_Å": 3.79, "neighbours": "3 Ga at 2.00 to 2.04 Å and 1 K at 2.26 Å", "spin_on_each_atom": {"HSE06": 0.784, "DD-PBE0": 0.794, "r²SCAN": 0.701, "PBEsol": 0.533}, "spin_in_its_sphere_in_HSE06": {"s": 0.011, "p": 0.656}, "isotropic_a_MHz": {"HSE06": -10.9, "DD-PBE0": -11.1, "r²SCAN": -21.4, "PBEsol": -5.3}, "core's_part_of_a_in_HSE06_MHz": 26.2, "axial_b_MHz": {"HSE06": -30.7, "DD-PBE0": -31.1, "r²SCAN": -27.8, "PBEsol": -20.5}, "principal_values_in_HSE06_MHz": [-72.3, 19.8, 19.8], "axis_of_b_in_HSE06": "0.73 0.00 -0.68", "quadrupole_coupling_eQVzz/h_MHz": {"HSE06": -12.8, "DD-PBE0": -13.0, "r²SCAN": -10.7, "PBEsol": -6.43}, "η_in_HSE06": 0.03}, {"nucleus": "¹⁷O", "count": 1, "place_Å": "1.38 1.81 0.25", "from_the_nearest_atom_with_the_most_spin_Å": 3.77, "neighbours": "2 Ga at 1.85 to 1.87 Å and 1 K at 2.29 Å", "spin_on_each_atom": {"HSE06": 0.635, "DD-PBE0": 0.641, "r²SCAN": 0.613, "PBEsol": 0.594}, "spin_in_its_sphere_in_HSE06": {"s": 0.013, "p": 0.534}, "isotropic_a_MHz": {"HSE06": -16.8, "DD-PBE0": -16.9, "r²SCAN": -24.9, "PBEsol": -11.0}, "core's_part_of_a_in_HSE06_MHz": 21.5, "axial_b_MHz": {"HSE06": -25.3, "DD-PBE0": -25.6, "r²SCAN": -24.1, "PBEsol": -19.9}, "principal_values_in_HSE06_MHz": [-67.3, 8.53, 8.5], "axis_of_b_in_HSE06": "0.65 0.60 -0.47", "quadrupole_coupling_eQVzz/h_MHz": {"HSE06": 10.2, "DD-PBE0": 10.3, "r²SCAN": 9.66, "PBEsol": 7.8}, "η_in_HSE06": 0.91}, {"nucleus": "¹⁷O", "count": 1, "place_Å": "3.24 2.83 -0.48", "from_the_nearest_atom_with_the_most_spin_Å": 5.29, "neighbours": "3 Ga at 1.86 to 2.01 Å", "spin_on_each_atom": {"HSE06": 0.359, "DD-PBE0": 0.355, "r²SCAN": 0.367, "PBEsol": 0.383}, "spin_in_its_sphere_in_HSE06": {"s": 0.009, "p": 0.312}, "isotropic_a_MHz": {"HSE06": -12.1, "DD-PBE0": -12.3, "r²SCAN": -16.0, "PBEsol": -7.73}, "core's_part_of_a_in_HSE06_MHz": 13.0, "axial_b_MHz": {"HSE06": -15.0, "DD-PBE0": -14.9, "r²SCAN": -15.1, "PBEsol": -15.2}, "principal_values_in_HSE06_MHz": [-42.2, 2.93, 2.84], "axis_of_b_in_HSE06": "0.90 0.37 -0.23", "quadrupole_coupling_eQVzz/h_MHz": {"HSE06": 3.03, "DD-PBE0": 3.01, "r²SCAN": 2.88, "PBEsol": 2.88}, "η_in_HSE06": 0.69}, {"nucleus": "⁶⁹Ga", "count": 1, "place_Å": "-1.50 -1.81 2.88", "from_the_nearest_atom_with_the_most_spin_Å": 5.26, "neighbours": "6 O at 1.87 to 2.10 Å", "spin_on_each_atom": {"HSE06": -0.008, "DD-PBE0": -0.008, "r²SCAN": -0.008, "PBEsol": -0.004}, "spin_in_its_sphere_in_HSE06": {"s": -0.006, "p": -0.008, "d": 0.003}, "isotropic_a_MHz": {"HSE06": -25.8, "DD-PBE0": -25.6, "r²SCAN": -27.0, "PBEsol": -21.3}, "axial_b_MHz": {"HSE06": 0.28, "DD-PBE0": 0.29, "r²SCAN": 0.21, "PBEsol": 0.19}, "principal_values_in_HSE06_MHz": [-26.2, -25.9, -25.2], "axis_of_b_in_HSE06": "-0.37 -0.58 0.73", "quadrupole_coupling_eQVzz/h_MHz": {"HSE06": -19.7, "DD-PBE0": -19.7, "r²SCAN": -20.0, "PBEsol": -21.5}, "η_in_HSE06": 0.42}, {"nucleus": "⁶⁹Ga", "count": 1, "place_Å": "3.09 1.27 0.78", "from_the_nearest_atom_with_the_most_spin_Å": 5.03, "neighbours": "6 O at 1.87 to 2.10 Å", "spin_on_each_atom": {"HSE06": -0.011, "DD-PBE0": -0.011, "r²SCAN": -0.01, "PBEsol": -0.007}, "spin_in_its_sphere_in_HSE06": {"s": -0.006, "p": -0.01}, "isotropic_a_MHz": {"HSE06": -24.2, "DD-PBE0": -24.6, "r²SCAN": -22.0, "PBEsol": -20.0}, "axial_b_MHz": {"HSE06": -0.48, "DD-PBE0": -0.5, "r²SCAN": -0.36, "PBEsol": -0.16}, "principal_values_in_HSE06_MHz": [-25.2, -24.0, -23.5], "axis_of_b_in_HSE06": "0.18 -0.69 0.70", "quadrupole_coupling_eQVzz/h_MHz": {"HSE06": -25.0, "DD-PBE0": -25.1, "r²SCAN": -24.8, "PBEsol": -24.8}, "η_in_HSE06": 0.8}], "agreement_between_methods": {"about": "Each is against HSE06. The overlap is 1 − Σ|s − s′|/Σ(|s| + |s′|) over all atoms, and is 1 where their spins are the same. The counts and the mean are over the shells above that have a principal value of 5 MHz or more in HSE06, and the mean is of the changes' sizes, in the principal value whose axis lies nearest to that of HSE06's largest. DD-PBE0 has nearly HSE06's share of exact exchange in this host, so their agreement is little test.", "DD-PBE0": {"overlap_of_the_atoms'_spins": 0.99, "shells_with_the_same_sign_of_a": "8 of 8", "same_strongest_shell": true, "mean_change_in_the_largest_principal_value_percent": 1}, "r²SCAN": {"overlap_of_the_atoms'_spins": 0.94, "shells_with_the_same_sign_of_a": "8 of 8", "same_strongest_shell": true, "mean_change_in_the_largest_principal_value_percent": 8}, "PBEsol": {"overlap_of_the_atoms'_spins": 0.85, "shells_with_the_same_sign_of_a": "8 of 8", "same_strongest_shell": true, "mean_change_in_the_largest_principal_value_percent": 26}}, "host_crystal": {"space_group": "C2/m", "primitive_cell_Å": ["0.0000 3.0398 0.0000", "-1.3888 0.0000 5.6410", "6.1283 -1.5199 0.0022"], "supercell_matrix": [[-2, -2, -1], [-4, 1, 0], [1, -1, -2]], "nearest_image_Å": 12.6}, "run_times": ["a rough start in PBEsol or PBEsol+U, an HSE06 relaxation, and the couplings in HSE06 and then in the three other methods, in VASP (170 atoms): 7,472 s on 32 vCPUs (AMD EPYC).", "a rough start in PBEsol or PBEsol+U and an HSE06 relaxation of the other state, in VASP (170 atoms): 6,347 s on 32 vCPUs (Intel Xeon)."]}